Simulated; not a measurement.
{"formula": "Zr5Te6", "space_group": "P-3m1", "property": "lattice thermal conductivity", "of": {"temperature_K": 600}, "method": {"name": "the phonons' Boltzmann equation with three-phonon, four-phonon and isotope scattering but none by electrons, and wave-like tunnelling between branches, on forces from r²SCAN+rVV10", "program": "The DFT code, phono3py 4.13 and FourPhonon 1.3, with our own scripts for the force constants", "known_error": "In our test on six metals, against the lattice's part in published calculations that have the electrons' scattering, three came within 15% and three were about 2 to 4 times too high, and four carbides and nitrides that we checked for their high values were 4 to 9 times too high."}, "notes": ["The conductivity is a mean over directions, for the perfect lattice as it is at 0 K, whether or not that survives to this temperature.", "The force constants were fitted to the forces in 44 randomly displaced supercells, without the long-range forces of Born charges, which need a gap.", "The strongest bonds set the cubic forces' share, which says little of a loosely held atom.", "The carriers' medians are weighted by the heat that each mode carries, and that of the free path needn't be the product of the other two. These medians follow whichever modes still carry the heat, so more scattering can raise them.", "Branches are counted from the lowest at each wavevector.", "The phonons' mesh has 175 wavevectors, and a listed mode's share of the heat is that of all its equivalent wavevectors together. The modes nearest Γ also stand for the longer waves that the mesh misses, so their shares, and those of the lowest frequencies, depend on the mesh. The four-phonon rates are sampled at random, so the lifetime and share of a mode that is scattered mostly that way can be far off.", "Tunnelling between branches is in the conductivity, and is left out of the shares of the heat and of the medians.", "The grains' walls are taken to scatter every phonon. The values by axis within one grain have the bulk crystal's tunnelling.", "An element's sites are numbered in the order in which the structure lists them.", "The heat capacity and the diffusivity too are the vibrations' alone.", "The supercells' electrons are smeared by 0.2 eV, which weakens any anomaly that comes from the Fermi surface.", "Wavevectors q are in the reciprocal axes of the conventional cell.", "The values leave out spin–orbit coupling."], "caution": "Some of these results are doubtful; see the notes after them.", "structure": {"cell": {"a": 11.764, "c": 7.111}, "sites": [["Zr", "1a", 0, 0, 0], ["Zr", "2d", "1/3", "2/3", 0.4888], ["Zr", "6g", 0.2976, 0, 0], ["Zr", "6h", 0.3634, 0, 0.5], ["Te", "6i", 0.1068, 0.8932, 0.2898], ["Te", "6i", 0.2244, 0.7756, 0.7546], ["Te", "6i", 0.441, 0.559, 0.2083]], "relaxed_in": "r²SCAN+rVV10", "starting_structure": "a calculated one from the Materials Project"}, "values": {"conductivity_W_per_m_K": 0.8, "conductivity_by_axis_W_per_m_K": {"a": 0.66, "b": 0.66, "c": 1.1}, "isotopically_pure_conductivity_W_per_m_K": 0.8, "conductivity_in_100_nm_grains_W_per_m_K": 0.71, "conductivity_by_axis_within_one_100_nm_grain_W_per_m_K": {"a": 0.57, "b": 0.57, "c": 0.99}, "frequency_below_which_heat_is_carried_in_100_nm_grains_cm-1": {"50%": 46, "90%": 111}, "percent_of_heat_by_the_lowest_three_branches_in_100_nm_grains": 42, "lattice_thermal_diffusivity_mm2_per_s": 0.5, "isochoric_heat_capacity_MJ_per_m3_K": 1.59, "heat_carriers": {"median_free_path_nm": 8.1, "median_speed_km_per_s": 2.1, "median_lifetime_ps": 3.2, "percent_of_heat_capacity_that_carries_half_the_heat": 0.43}, "frequency_below_which_heat_is_carried_cm-1": {"50%": 35, "90%": 104}, "percent_of_heat_by_frequency_cm-1": {"0 to 20": 25, "20 to 40": 28, "40 to 60": 15, "60 to 80": 13, "80 to 100": 8, "100 to 120": 5, "120 to 140": 3, "over 140": 2}, "percent_of_heat_by_branch": {"1": 19, "2": 12, "3": 19, "4": 4, "5": 2, "6": 6, "7 to 99": 37}, "modes_that_carry_the_most_heat": [{"branch": 3, "at": "q = (1/5, 0, 0)", "equivalent_wavevectors": 6, "frequency_cm-1": 27, "speed_km_per_s": 3.8, "lifetime_ps": 12, "percent_of_heat": 10.9}, {"branch": 1, "at": "q = (1/5, 0, 0)", "equivalent_wavevectors": 6, "frequency_cm-1": 15, "speed_km_per_s": 2.2, "lifetime_ps": 31, "percent_of_heat": 9.9}, {"branch": 2, "at": "q = (1/5, 0, 0)", "equivalent_wavevectors": 6, "frequency_cm-1": 20, "speed_km_per_s": 2.8, "lifetime_ps": 9.7, "percent_of_heat": 4.7}, {"branch": 3, "at": "q = (0, 0, 1/7)", "equivalent_wavevectors": 2, "frequency_cm-1": 27, "speed_km_per_s": 3.9, "lifetime_ps": 13, "percent_of_heat": 4.7}, {"branch": 1, "at": "q = (1/5, 0, 1/7)", "equivalent_wavevectors": 6, "frequency_cm-1": 19, "speed_km_per_s": 1.9, "lifetime_ps": 19, "percent_of_heat": 3.9}, {"branch": 1, "at": "q = (0, 1/5, 1/7)", "equivalent_wavevectors": 6, "frequency_cm-1": 18, "speed_km_per_s": 1.8, "lifetime_ps": 20, "percent_of_heat": 3.6}, {"branch": 2, "at": "q = (1/5, 0, 1/7)", "equivalent_wavevectors": 6, "frequency_cm-1": 24, "speed_km_per_s": 2.5, "lifetime_ps": 9.3, "percent_of_heat": 3.3}, {"branch": 6, "at": "q = (1/5, 0, 1/7)", "equivalent_wavevectors": 6, "frequency_cm-1": 44, "speed_km_per_s": 4.0, "lifetime_ps": 2.6, "percent_of_heat": 2.3}], "heat_capacity_weighted_anharmonic_linewidth_percent_of_frequency": 5.5, "cubic_forces_at_classical_thermal_displacements_percent_of_harmonic": 23, "four_phonon_percent_of_heat_carrying_phonons_scattering": 17, "tunnelling_percent_of_conductivity": 42}, "ground_state": {"method": "r²SCAN+rVV10", "program": "dft", "energy_above_hull_meV_per_atom": 21, "magnetic_order": "none"}, "notes_on_the_results": {"notes": ["In r²SCAN+rVV10 the crystal has no gap, or one of under 0.1 eV. Heat that electrons carry, which is most of a good metal's, is left out, and so is their scattering of phonons. In our test, InAs, InSb and black phosphorus, whose calculated gaps are under 0.1 eV, came within 13% of their measured conductivities. Cu, TiC and θ-TaN came within 15% of the lattice's part in published calculations that have that scattering, but W was 4 times as high. Al was about 2 to 3.5 times as high as published even without it. TiN, HfN, TaC and NbC, which were checked for their high values, were 4 to 9 times as high as published lattice parts.", "The conductivity would be 17% higher without four-phonon scattering, and unchanged in the relaxation-time approximation.", "Our own correction for the longest sound waves, which phono3py's mesh samples poorly, gives 11% of the conductivity.", "Tunnelling isn't calculated again for the mean values without four-phonon scattering, with one isotope of each element and in grains, but is held at 0.33 W/(m K).", "By the fitted force constants, the lowest optical mode at Γ is 43 cm⁻¹, moving the atoms mostly perpendicular to c, with 54% of its kinetic energy on Zr (41% on Zr4) and 46% on Te (18% on Te3 and 15% on Te2); and the lowest mode of the waves that double the cell, at L, is 25 cm⁻¹, with 51% of its kinetic energy on Te (39% on Te2 and 10% on Te3) and 49% on Zr (42% on Zr4). Under 40 cm⁻¹ the fit can be off by tens of cm⁻¹, and can hide a weak instability.", "At 600 K its phonons are strongly damped. Heat then also shifts their frequencies, which is left out, and can change the value by a third or more.", "In its harmonic spectrum, by frozen waves, a mode at Γ or on the zone's boundary is too soft, beside the calculation's noise, to be sure of its frequency or that it's real."]}, "run_times": {"this_property": ["Drawing of randomly displaced supercells: 2 s on 4 vCPUs (AMD EPYC).", "r²SCAN+rVV10 single point, 48 runs: from 84 s (99 atoms, 12 k-points) to 8.3 min (165 atoms, 12 k-points) on 16 vCPUs (AMD EPYC), summing to 3.0 h.", "phono3py and FourPhonon, phonon Boltzmann transport with three-phonon scattering and randomly sampled four-phonon processes, after a fit of force constants to given forces (33 atoms, 175 three-phonon q-points): 5.9 min on 16 vCPUs (AMD EPYC).", "Together these used 49 vCPU-hours."]}}